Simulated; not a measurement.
{"material": "amorphous Si₃N₄ on monolayer WS₂", "family": "amorphous insulators on monolayer channels", "design": {"channel": "WS2", "host": "Si", "guest": "Si", "share": 0.3, "nitrogen": 1}, "what": "one periodic stack of amorphous Si₃N₄ and monolayer WS₂, with two interfaces", "formula": "W12H8N88S24Si64", "method": "A stack is periodic, with one perfect trigonal prismatic sheet of 12 formula units between the two faces of a film of the insulator. The film was melted and quenched alone by the learned potential PET-MAD, with every mass set to 25 u, and four hydrogens on each face, which extra anions balance (two H₂O in an oxide). Restraints kept it within 21 Å, the anions apart, and each hydrogen on an anion near its face. That potential, with D3's dispersion, laid the sheet on the film and set the stack's height. Then r²SCAN+rVV10 relaxed its atoms for up to about eight steps at Γ, and r²SCAN at one other k-point lined up the sheet and the film's middle by the potentials at their atoms. The insulator's edges are medians over 4 cells of the glass alone, which PET-MAD quenched and r²SCAN relaxed. They are from PBE0 with 1/ε∞ of exact exchange, in one snapshot of PET-MAD's zero-point and 300 K vibrations. The sheet is cut from the 2H crystal, as r²SCAN+rVV10 relaxes that. Its edges are the free sheet's in HSE06, each moved as spin–orbit coupling moves r²SCAN's. The code is our DFT code, but for the crystal, the spin–orbit shifts and the glass's ε∞, which are VASP's.", "check_against_measurements": {"summary": "This method failed its check, against 20 barriers for holes by photoemission on MoS₂ and WS₂ of one or more layers. A change of insulator was 1.31 eV off (root mean square), where 0.5 was allowed and predicting no change gives 1.28. The values were 1.0 eV off, and the worst, one each of TiO₂ and ZnO, 2.5 eV. Three changes of channel on silica were 0.95 eV off, against 0.57. Six conduction edges by internal photoemission were from 0.4 eV too low to 1.4 eV too high. These figures are from before hydrogen was tethered to the anions in the melt. The channel's gap, which the barrier for electrons subtracts, is unchecked, as are the density, the permittivity and the bonds.", "properties": {}}, "caveats": ["The barriers rest on the dipoles of the film's faces, which the potential and the assumed amount of hydrogen set, and the standard errors leave that out. The potential feels no long-range field, and nothing keeps a film unpolarised. So a stack's barriers are for the film's middle, between faces whose own can differ by 2 eV. An insulator that is grown on a sheet may meet it quite differently, and its screening of the sheet's gap isn't included.", "A stack has a gap if r²SCAN gives it over 0.3 eV at its one k-point. The others are averaged in, and the mean is unsound if they are the majority.", "By our own rule, a cell is partly crystallised if its cations' strongest Bragg peak is over half a perfect crystal's. Glassy ones have 0.15 to 0.4 of it, and some lie between.", "The hybrid's gaps of these glasses can miss those of real films by about 2 eV either way. Silica's is 9.9 eV against a measured 8.9 (Afanas'ev and Stesmans, 2000).", "The quick quench leaves defects in some films, such as molecules of water, or silicon with under four anions."], "this_stack": {"electron_barrier_ev": 1.072, "hole_barrier_ev": 1.493, "r2scan_gap_at_one_k_point_ev": 2.011}, "mean_of_all_stacks": {"electron_barrier_ev": 1.307, "hole_barrier_ev": 1.258, "percent_with_a_gap": 62.5}, "partly_crystallised": false, "strongest_bragg_peak_of_the_cations": 0.16, "closest_pair_across_without_hydrogen": {"atoms": "S–N", "angstrom": 2.97}, "hydrogens_on_no_anion": 0, "oxygens_with_two_or_more_hydrogens": 0, "silicons_with_under_four_anions": 5, "quench_ps": 14.1, "structure_from_learned_potential": {"lattice_angstrom": [[10.97, 0.0, 0.0], [-5.485, 9.5, 0.0], [0.0, 0.0, 26.805]], "sites_fractional": [["W", 0.1756, 0.6597, 0.0596], ["S", 0.8418, 0.3267, 0.0016], ["S", 0.8435, 0.3277, 0.1186], ["W", 0.3411, 0.992, 0.0604], ["S", 0.0086, 0.6599, 0.0016], ["S", 0.0095, 0.6606, 0.1182], ["W", 0.1758, 0.16, 0.0591], ["S", 0.8424, 0.8267, 0.0014], ["S", 0.8421, 0.8277, 0.118], ["W", 0.3428, 0.4933, 0.0592], ["S", 0.0092, 0.1607, 0.001], ["S", 0.0101, 0.1612, 0.1177], ["W", 0.5103, 0.8268, 0.0597], ["S", 0.1755, 0.4934, 0.0011], ["S", 0.1763, 0.4937, 0.1176], ["W", 0.5097, 0.3272, 0.0595], ["S", 0.1759, 0.9926, 0.0014], ["S", 0.1756, 0.9946, 0.1179], ["W", 0.6755, 0.6598, 0.0597], ["S", 0.343, 0.3265, 0.0006], ["S", 0.3428, 0.3259, 0.1166], ["W", 0.8429, 0.9943, 0.0595], ["S", 0.5097, 0.6604, 0.0012], ["S", 0.5089, 0.6596, 0.118], ["W", 0.6772, 0.1604, 0.0605], ["S", 0.3427, 0.8267, 0.0016], ["S", 0.3433, 0.8257, 0.1174], ["W", 0.842, 0.4932, 0.0599], ["S", 0.5081, 0.1575, 0.0037], ["S", 0.5091, 0.1603, 0.1186], ["W", 0.0091, 0.827, 0.0598], ["S", 0.6759, 0.4934, 0.0011], ["S", 0.6754, 0.4938, 0.1182], ["W", 0.009, 0.327, 0.0596], ["S", 0.6761, 0.9945, 0.0013], ["S", 0.6771, 0.9938, 0.1181], ["N", 0.6201, 0.6583, 0.4429], ["Si", 0.4291, 0.7283, 0.6344], ["Si", 0.2081, 0.8023, 0.4564], ["Si", 0.0628, 0.1464, 0.3444], ["N", 0.1365, 0.9113, 0.4273], ["N", 0.4978, 0.24, 0.6441], ["N", 0.9777, 0.19, 0.7731], ["N", 0.2656, 0.7837, 0.398], ["N", 0.6776, 0.3382, 0.5697], ["N", 0.4933, 0.352, 0.7377], ["N", 0.4946, 0.4854, 0.666], ["N", 0.1344, 0.5207, 0.5356], ["Si", 0.6154, 0.1719, 0.2886], ["Si", 0.3446, 0.1654, 0.6075], ["N", 0.1394, 0.1723, 0.4035], ["Si", 0.8205, 0.4714, 0.8117], ["Si", 0.8625, 0.1696, 0.6151], ["N", 0.8698, 0.8797, 0.4141], ["N", 0.9701, 0.7216, 0.3583], ["N", 0.0447, 0.7658, 0.684], ["N", 0.3723, 0.5655, 0.5993], ["Si", 0.4511, 0.4682, 0.5998], ["N", 0.6512, 0.3262, 0.8089], ["Si", 0.3828, 0.4242, 0.72], ["Si", 0.1159, 0.1487, 0.6738], ["N", 0.9285, 0.3534, 0.6148], ["Si", 0.5723, 0.2335, 0.4149], ["N", 0.7269, 0.7348, 0.2408], ["N", 0.0527, 0.645, 0.4707], ["N", 0.5025, 0.464, 0.8586], ["N", 0.6449, 0.5755, 0.5937], ["N", 0.6712, 0.1136, 0.6288], ["N", 0.5968, 0.8861, 0.4044], ["N", 0.1564, 0.1941, 0.2863], ["Si", 0.0531, 0.2316, 0.4482], ["N", 0.3124, 0.8385, 0.239], ["Si", 0.178, 0.7206, 0.7047], ["N", 0.8664, 0.1001, 0.4566], ["N", 0.7734, 0.7238, 0.6943], ["Si", 0.1387, 0.1973, 0.7638], ["Si", 0.3916, 0.0705, 0.3318], ["N", 0.4031, 0.6856, 0.4963], ["N", 0.4301, 0.0854, 0.8088], ["N", 0.3083, 0.4036, 0.2155], ["N", 0.2161, 0.3032, 0.7066], ["Si", 0.0698, 0.4864, 0.2918], ["N", 0.22, 0.4757, 0.3084], ["Si", 0.5174, 0.2297, 0.7675], ["N", 0.0428, 0.5289, 0.6983], ["Si", 0.9072, 0.5761, 0.3192], ["Si", 0.6095, 0.4993, 0.4518], ["Si", 0.6697, 0.643, 0.2927], ["Si", 0.7183, 0.349, 0.5077], ["Si", 0.704, 0.8314, 0.7175], ["Si", 0.4606, 0.865, 0.2728], ["N", 0.7196, 0.0095, 0.7206], ["Si", 0.7541, 0.5031, 0.5961], ["N", 0.1943, 0.0685, 0.6418], ["N", 0.0741, 0.9015, 0.2368], ["N", 0.5882, 0.8994, 0.2334], ["N", 0.4373, 0.4385, 0.4783], ["N", 0.722, 0.7549, 0.3434], ["Si", 0.6089, 0.4013, 0.8665], ["N", 0.8898, 0.0388, 0.2445], ["N", 0.9569, 0.1429, 0.6637], ["N", 0.9337, 0.4037, 0.8076], ["Si", 0.892, 0.1937, 0.27], ["Si", 0.6624, 0.1181, 0.6924], ["N", 0.7082, 0.1015, 0.8222], ["Si", 0.577, 0.4123, 0.3336], ["N", 0.8193, 0.2669, 0.7084], ["N", 0.8932, 0.5853, 0.7633], ["N", 0.5854, 0.2442, 0.8935], ["N", 0.5935, 0.7757, 0.6602], ["N", 0.3985, 0.7958, 0.5788], ["Si", 0.9721, 0.8677, 0.4553], ["Si", 0.0346, 0.0205, 0.2652], ["N", 0.5382, 0.1206, 0.7265], ["Si", 0.8026, 0.0659, 0.5154], ["Si", 0.1514, 0.9473, 0.6962], ["Si", 0.3552, 0.6834, 0.7522], ["N", 0.3932, 0.5445, 0.7653], ["Si", 0.6468, 0.6583, 0.6494], ["N", 0.7482, 0.5103, 0.4863], ["N", 0.9331, 0.1933, 0.3394], ["N", 0.6297, 0.9929, 0.4993], ["N", 0.9663, 0.2137, 0.8759], ["Si", 0.4169, 0.7733, 0.3818], ["N", 0.4279, 0.7436, 0.3198], ["N", 0.0281, 0.3695, 0.4251], ["N", 0.0541, 0.6388, 0.2778], ["N", 0.5007, 0.0118, 0.3109], ["Si", 0.8979, 0.4088, 0.6706], ["Si", 0.2989, 0.2945, 0.5092], ["Si", 0.8993, 0.2322, 0.8216], ["N", 0.7364, 0.5278, 0.3047], ["N", 0.9201, 0.584, 0.5701], ["Si", 0.3074, 0.62, 0.5511], ["N", 0.5981, 0.3976, 0.3981], ["Si", 0.2467, 0.1037, 0.4251], ["N", 0.4981, 0.5107, 0.3149], ["N", 0.3515, 0.9134, 0.4915], ["Si", 0.6477, 0.9431, 0.7852], ["Si", 0.0392, 0.4746, 0.4761], ["N", 0.0923, 0.0448, 0.7283], ["N", 0.878, 0.0875, 0.5674], ["Si", 0.1883, 0.3523, 0.2621], ["Si", 0.3834, 0.5699, 0.3335], ["N", 0.6966, 0.822, 0.7794], ["Si", 0.7265, 0.8846, 0.2389], ["Si", 0.0269, 0.5293, 0.7623], ["N", 0.4209, 0.091, 0.5701], ["N", 0.3303, 0.7086, 0.6866], ["N", 0.2274, 0.9291, 0.3187], ["Si", 0.4421, 0.5898, 0.4548], ["N", 0.0323, 0.3497, 0.2485], ["N", 0.1941, 0.6609, 0.7694], ["Si", 0.8806, 0.6539, 0.7067], ["Si", 0.5918, 0.1598, 0.841], ["N", 0.4664, 0.8576, 0.7756], ["Si", 0.1489, 0.8267, 0.369], ["Si", 0.4091, 0.9729, 0.7593], ["Si", 0.6881, 0.7914, 0.4021], ["N", 0.2705, 0.9084, 0.7209], ["Si", 0.4079, 0.0887, 0.507], ["Si", 0.6943, 0.0476, 0.4338], ["Si", 0.8996, 0.3045, 0.3766], ["N", 0.8836, 0.3664, 0.5089], ["N", 0.7856, 0.5248, 0.8666], ["Si", 0.9159, 0.6453, 0.5093], ["Si", 0.1622, 0.8209, 0.264], ["Si", 0.8895, 0.1597, 0.7192], ["Si", 0.5745, 0.3814, 0.6804], ["N", 0.3527, 0.3062, 0.5736], ["N", 0.7129, 0.1992, 0.4011], ["Si", 0.8958, 0.8292, 0.3557], ["N", 0.5685, 0.2172, 0.4793], ["N", 0.1446, 0.2795, 0.4995], ["N", 0.2933, 0.1413, 0.4863], ["Si", 0.5792, 0.1856, 0.6016], ["N", 0.769, 0.4796, 0.6649], ["N", 0.3942, 0.1161, 0.394], ["N", 0.7574, 0.2191, 0.2602], ["N", 0.3789, 0.6026, 0.3975], ["Si", 0.9726, 0.4551, 0.5636], ["N", 0.9388, 0.8068, 0.5107], ["N", 0.0003, 0.9762, 0.3266], ["Si", 0.3829, 0.4309, 0.817], ["Si", 0.4632, 0.8584, 0.5185], ["N", 0.9365, 0.4432, 0.3382], ["N", 0.2478, 0.2728, 0.8105], ["N", 0.5143, 0.2436, 0.3076], ["H", 0.3146, 0.8141, 0.2027], ["H", 0.0185, 0.8563, 0.2053], ["H", 0.3928, 0.392, 0.2214], ["H", 0.3402, 0.4978, 0.1992], ["H", 0.0699, 0.2446, 0.8772], ["H", 0.8296, 0.624, 0.8795], ["H", 0.5426, 0.2016, 0.927], ["H", 0.9294, 0.2223, 0.9094]]}, "structure_after_r2scan": {"lattice_angstrom": [[10.97, 0.0, 0.0], [-5.485, 9.5, 0.0], [0.0, 0.0, 26.805]], "sites_fractional": [["W", 0.2098, 0.6061, 0.06], ["S", 0.8754, 0.2721, 0.003], ["S", 0.8777, 0.273, 0.1204], ["W", 0.3771, 0.9387, 0.0613], ["S", 0.042, 0.6051, 0.002], ["S", 0.0447, 0.6066, 0.1195], ["W", 0.2108, 0.1061, 0.0609], ["S", 0.8764, 0.772, 0.0025], ["S", 0.8779, 0.7725, 0.1196], ["W", 0.3767, 0.4394, 0.0608], ["S", 0.044, 0.106, 0.0023], ["S", 0.0448, 0.1069, 0.1196], ["W", 0.5442, 0.7722, 0.0612], ["S", 0.2098, 0.4386, 0.0018], ["S", 0.2088, 0.4405, 0.1183], ["W", 0.5439, 0.2723, 0.0615], ["S", 0.2112, 0.9393, 0.0024], ["S", 0.2104, 0.9392, 0.1193], ["W", 0.7101, 0.6056, 0.0615], ["S", 0.3777, 0.2727, 0.0025], ["S", 0.377, 0.2727, 0.1195], ["W", 0.8781, 0.9394, 0.0611], ["S", 0.5443, 0.606, 0.0025], ["S", 0.5429, 0.6052, 0.1198], ["W", 0.7111, 0.1058, 0.0621], ["S", 0.3784, 0.7734, 0.0023], ["S", 0.3765, 0.7709, 0.1192], ["W", 0.8769, 0.4391, 0.0615], ["S", 0.5445, 0.1045, 0.0037], ["S", 0.5433, 0.1053, 0.1205], ["W", 0.0439, 0.7724, 0.0607], ["S", 0.7103, 0.4394, 0.0031], ["S", 0.7103, 0.4391, 0.1202], ["W", 0.0429, 0.2725, 0.0608], ["S", 0.7111, 0.9398, 0.0029], ["S", 0.7118, 0.9381, 0.1199], ["N", 0.613, 0.6718, 0.442], ["Si", 0.4205, 0.7414, 0.6343], ["Si", 0.202, 0.8151, 0.4555], ["Si", 0.0561, 0.1595, 0.3435], ["N", 0.1306, 0.9243, 0.4265], ["N", 0.4883, 0.2518, 0.6437], ["N", 0.9658, 0.2014, 0.7734], ["N", 0.2607, 0.7987, 0.397], ["N", 0.6695, 0.3511, 0.5692], ["N", 0.4841, 0.363, 0.7375], ["N", 0.4843, 0.4966, 0.666], ["N", 0.127, 0.5327, 0.5355], ["Si", 0.6107, 0.187, 0.2871], ["Si", 0.3346, 0.1767, 0.6072], ["N", 0.1329, 0.186, 0.4027], ["Si", 0.8111, 0.4844, 0.8129], ["Si", 0.8532, 0.1819, 0.6148], ["N", 0.8637, 0.893, 0.414], ["N", 0.9641, 0.7348, 0.3575], ["N", 0.0346, 0.7765, 0.6847], ["N", 0.3639, 0.5784, 0.5994], ["Si", 0.4415, 0.48, 0.5994], ["N", 0.6412, 0.3382, 0.8102], ["Si", 0.3729, 0.4348, 0.7207], ["Si", 0.1055, 0.1602, 0.6737], ["N", 0.9192, 0.3656, 0.6147], ["Si", 0.5664, 0.2474, 0.414], ["N", 0.7218, 0.7498, 0.2399], ["N", 0.0472, 0.6578, 0.47], ["N", 0.491, 0.4761, 0.8605], ["N", 0.6353, 0.5869, 0.5935], ["N", 0.6627, 0.1266, 0.6281], ["N", 0.5905, 0.9001, 0.4039], ["N", 0.1494, 0.2066, 0.286], ["Si", 0.0465, 0.2458, 0.4473], ["N", 0.3075, 0.8529, 0.2375], ["Si", 0.1682, 0.7321, 0.705], ["N", 0.8601, 0.114, 0.4563], ["N", 0.7624, 0.7347, 0.6946], ["Si", 0.1276, 0.2096, 0.7639], ["Si", 0.3868, 0.084, 0.3308], ["N", 0.3952, 0.6988, 0.4956], ["N", 0.4212, 0.0974, 0.8092], ["N", 0.3109, 0.4028, 0.2166], ["N", 0.2065, 0.3146, 0.7065], ["Si", 0.0659, 0.5008, 0.2894], ["N", 0.2174, 0.4921, 0.3055], ["Si", 0.5082, 0.2416, 0.768], ["N", 0.0329, 0.5401, 0.6986], ["Si", 0.9023, 0.5902, 0.3178], ["Si", 0.6034, 0.5134, 0.4513], ["Si", 0.6648, 0.6576, 0.2918], ["Si", 0.7111, 0.3625, 0.5073], ["Si", 0.6936, 0.843, 0.7175], ["Si", 0.4554, 0.8789, 0.2714], ["N", 0.7084, 0.0209, 0.7206], ["Si", 0.7461, 0.5161, 0.5955], ["N", 0.1843, 0.0793, 0.6419], ["N", 0.0685, 0.9158, 0.2356], ["N", 0.582, 0.9127, 0.2315], ["N", 0.4315, 0.453, 0.4783], ["N", 0.717, 0.7699, 0.3425], ["Si", 0.5974, 0.4126, 0.8677], ["N", 0.8841, 0.0526, 0.2436], ["N", 0.9465, 0.1545, 0.6636], ["N", 0.9244, 0.416, 0.8081], ["Si", 0.887, 0.2077, 0.2686], ["Si", 0.6516, 0.1303, 0.6919], ["N", 0.6977, 0.112, 0.8229], ["Si", 0.5722, 0.4274, 0.3328], ["N", 0.8084, 0.2788, 0.7081], ["N", 0.8828, 0.5959, 0.7637], ["N", 0.5709, 0.2542, 0.895], ["N", 0.585, 0.7876, 0.66], ["N", 0.3926, 0.8091, 0.5781], ["Si", 0.967, 0.8814, 0.4549], ["Si", 0.0281, 0.0335, 0.2646], ["N", 0.5277, 0.1317, 0.7267], ["Si", 0.7956, 0.0798, 0.5149], ["Si", 0.1411, 0.9586, 0.6966], ["Si", 0.3465, 0.6953, 0.7523], ["N", 0.3843, 0.5563, 0.7656], ["Si", 0.6365, 0.669, 0.6493], ["N", 0.7422, 0.5244, 0.4858], ["N", 0.9273, 0.2076, 0.3381], ["N", 0.6228, 0.0066, 0.4988], ["N", 0.945, 0.2361, 0.8796], ["Si", 0.4117, 0.7878, 0.3808], ["N", 0.4235, 0.7585, 0.3189], ["N", 0.0208, 0.3828, 0.4241], ["N", 0.0493, 0.6535, 0.2764], ["N", 0.4961, 0.0264, 0.3089], ["Si", 0.8884, 0.421, 0.6705], ["Si", 0.2917, 0.3079, 0.5085], ["Si", 0.8868, 0.2443, 0.8221], ["N", 0.7313, 0.5422, 0.3038], ["N", 0.9125, 0.5963, 0.5699], ["Si", 0.3002, 0.6332, 0.5507], ["N", 0.5919, 0.4118, 0.3975], ["Si", 0.2403, 0.1169, 0.424], ["N", 0.494, 0.5259, 0.3144], ["N", 0.3452, 0.9276, 0.4904], ["Si", 0.6378, 0.9554, 0.7851], ["Si", 0.0321, 0.4867, 0.4754], ["N", 0.0817, 0.0562, 0.7285], ["N", 0.871, 0.1008, 0.5671], ["Si", 0.1855, 0.365, 0.2605], ["Si", 0.3787, 0.5851, 0.3321], ["N", 0.6885, 0.835, 0.7796], ["Si", 0.7211, 0.8992, 0.2372], ["Si", 0.0167, 0.5413, 0.7627], ["N", 0.412, 0.1045, 0.5693], ["N", 0.3212, 0.7213, 0.6865], ["N", 0.2225, 0.9426, 0.3176], ["Si", 0.4354, 0.6035, 0.4538], ["N", 0.0291, 0.3627, 0.2466], ["N", 0.1846, 0.6713, 0.7694], ["Si", 0.8698, 0.6649, 0.7071], ["Si", 0.5814, 0.1715, 0.8424], ["N", 0.4565, 0.869, 0.7759], ["Si", 0.1431, 0.8391, 0.3676], ["Si", 0.3988, 0.9844, 0.76], ["Si", 0.6825, 0.8057, 0.4012], ["N", 0.2596, 0.9197, 0.7217], ["Si", 0.4005, 0.1027, 0.5059], ["Si", 0.6885, 0.0619, 0.4331], ["Si", 0.894, 0.3187, 0.3749], ["N", 0.8765, 0.3796, 0.5087], ["N", 0.7745, 0.5367, 0.8676], ["Si", 0.9105, 0.659, 0.5088], ["Si", 0.1576, 0.8359, 0.2625], ["Si", 0.8789, 0.1717, 0.7191], ["Si", 0.5648, 0.393, 0.6801], ["N", 0.3425, 0.3179, 0.5734], ["N", 0.7071, 0.2132, 0.4003], ["Si", 0.8902, 0.8427, 0.3554], ["N", 0.5615, 0.2306, 0.4786], ["N", 0.1387, 0.2962, 0.4984], ["N", 0.2846, 0.1543, 0.4854], ["Si", 0.5701, 0.1986, 0.6009], ["N", 0.7588, 0.4913, 0.6648], ["N", 0.3882, 0.1296, 0.3931], ["N", 0.7546, 0.2372, 0.2595], ["N", 0.3732, 0.6168, 0.3963], ["Si", 0.9652, 0.4677, 0.5635], ["N", 0.9365, 0.8213, 0.5105], ["N", 0.9955, 0.9893, 0.3261], ["Si", 0.3734, 0.4442, 0.8181], ["Si", 0.4557, 0.8721, 0.5177], ["N", 0.9329, 0.4578, 0.3364], ["N", 0.2407, 0.286, 0.8096], ["N", 0.5093, 0.258, 0.3072], ["H", 0.3088, 0.8233, 0.2018], ["H", 0.0071, 0.8668, 0.2054], ["H", 0.3763, 0.3659, 0.2252], ["H", 0.3681, 0.5013, 0.2027], ["H", 0.0492, 0.2894, 0.8874], ["H", 0.8179, 0.6357, 0.8808], ["H", 0.5277, 0.2116, 0.9282], ["H", 0.8953, 0.1446, 0.8988]]}, "definitions": "The barrier for holes is the channel's valence edge less the insulator's, and that for electrons is the insulator's conduction edge less the channel's. By our own rule, the glass's valence edge passes over one filled level for every 20 anions, which in oxides usually puts it 0.2 to 0.7 eV under the highest, and with nitrogen can put it further. Its conduction edge passes over up to as many empty levels that are spread over fewer than ten atoms.", "run_times": ["r²SCAN and HSE06 on the channel in our DFT code, 2 runs (3 to 12 atoms): 22 to 28 s each on 16 vCPUs (AMD EPYC, Intel Xeon).", "melt, quench and vibrations of the glass with PET-MAD, 6 runs (133 atoms): 1,193 to 2,616 s each on 4 vCPUs (AMD EPYC, Intel Xeon).", "r²SCAN relaxation of the glass in our DFT code, 4 runs (133 atoms): 79 to 290 s each on 16 vCPUs (AMD EPYC, Intel Xeon).", "levels of the glass in our DFT code, once with HSE06 and twice with dielectric-dependent PBE0, 4 runs (133 atoms): 159 to 554 s each on 16 vCPUs (AMD EPYC).", "r²SCAN relaxation of the glass in our DFT code, with no result, 2 runs: 426 to 489 s each on 16 vCPUs (AMD EPYC, Intel Xeon).", "melt and quench of the film with PET-MAD, 16 runs (160 atoms): 2,621 to 3,256 s each on 4 vCPUs (AMD EPYC).", "relaxation of the sheet on the film with PET-MAD and D3, 16 runs (196 atoms): 550 to 832 s each on 4 vCPUs (AMD EPYC).", "r²SCAN+rVV10 relaxation of the stack in our DFT code, 16 runs (196 atoms): 64 to 168 s each on 16 vCPUs (AMD EPYC, Intel Xeon)."]}